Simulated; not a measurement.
{"formula": "Re6P13", "space_group": "R-3", "property": "relaxed structure and formation energy", "method": {"name": "r²SCAN", "program": "our DFT code", "known_error": "On compounds other than oxides and halides in our tests, it missed measured formation enthalpies by 0.06 eV per atom and volumes by 1.6% on average. Its competing phases and elements may have used any of our builds. Put on one zero, their energies agreed within 0.13 meV per atom in nine of ten, but about one magnetic run in fifty ended in another state."}, "notes": ["A learned potential took the relaxation's first steps, and DFT finished it. No distortion of lower symmetry was looked for, except any that an order of spins or orbitals brings, so the crystal may be unstable against one.", "The values with spin–orbit coupling rest on a further run, with no atom moved. All the others leave it out. In our tests on six compounds, our DFT code and VASP differed by 0.01 eV per atom on average in the coupling's effect on the formation energy.", "The hull is built from a list of measured and predicted phases of these elements, in the same method. Most of those were relaxed by a learned potential and then loosely by DFT, which in a few left the potential's cell as it was.", "In our tests the cohesive energies of 22 transition metals missed by 0.4 eV per atom on average, and a compound carries its elements' errors in proportion.", "The states at the Fermi level are averaged over about 0.1 eV.", "A label such as Re1 counts that element's sites, in the structure's order.", "The formation energy is relative to hcp Re and black P (measured enthalpies usually start from red P or else from white P, which lies higher).", "Our list of phases has no other structure of this formula, so none was compared."], "structure": {"cell": {"a": 15.699, "c": 8.357}, "sites": [["Re", "18f", 0.023, 0.4669, 0.1458], ["Re", "18f", 0.0415, 0.1869, 0.1892], ["P", "6c", 0, 0, 0.1311], ["P", "18f", 0.0111, 0.8125, 0.0865], ["P", "18f", 0.0144, 0.6135, 0.1052], ["P", "18f", 0.0509, 0.142, 0.4454], ["P", "18f", 0.0716, 0.5315, 0.4286]], "relaxed_in": "r²SCAN", "before_relaxation": {"source": "a calculated one from the Materials Project", "space_group": "R-3", "cell": {"a": 15.767, "c": 8.394}, "sites": [["Re", "18f", 0.0232, 0.4668, 0.146], ["Re", "18f", 0.0413, 0.1866, 0.1891], ["P", "6c", 0, 0, 0.1313], ["P", "18f", 0.0107, 0.8123, 0.086], ["P", "18f", 0.0147, 0.6138, 0.1057], ["P", "18f", 0.0513, 0.1419, 0.4456], ["P", "18f", 0.0717, 0.5319, 0.4283]]}}, "values": {"formation_energy_eV_per_atom": -0.438, "energy_above_hull_meV_per_atom": 3, "cohesive_energy_eV_per_atom": 5.14, "band_gap_eV": 0.0, "states_at_fermi_level_per_eV_per_atom": 0.38, "unenhanced_sommerfeld_coefficient_mJ_per_K2_per_mol_of_atoms": 0.9, "density_g_per_cm3": 8.49, "volume_Å3_per_atom": 15.65, "magnetic_order": "none", "formation_energy_with_spin_orbit_eV_per_atom": -0.413, "band_gap_with_spin_orbit_eV": 0.0, "states_at_fermi_level_with_spin_orbit_per_eV_per_atom": 0.39, "dimensions_of_bonding": 3, "is_polar": false, "nearest_neighbours_Å": {"P–P": 2.16, "Re–P": 2.28}, "neighbours": {"Re1": "6 P at 2.34 to 2.53 Å and 3 Re (1 at 2.76, 1 at 2.88 and 1 at 2.95 Å) [ReP₆ octahedron, angles 79 to 107°]", "Re2": "6 P at 2.28 to 2.71 Å and 2 Re at 2.76 and 2.95 Å [ReP₆ octahedron, uneven bonds, angles 74 to 109°]", "P1": "1 P at 2.19 Å and 3 Re at 2.71 Å", "P2": "1 P at 2.26 Å and 3 Re (1 at 2.37, 1 at 2.40 and 1 at 2.45 Å)", "P3": "4 Re (2 at 2.37 and 2 at 2.40 Å)", "P4 and P5": "2 P at 2.16 to 2.29 Å and 2 Re at 2.28 to 2.53 Å"}, "lowest_mixture_of_other_formulas": [{"formula": "Re2P5", "space_group": "P-1", "share_of_atoms": 0.789, "formation_energy_eV_per_atom": -0.444, "structure_is_from": "the Materials Project"}, {"formula": "Re3P4", "space_group": "C2/m", "share_of_atoms": 0.21, "formation_energy_eV_per_atom": -0.434, "structure_is_from": "the Materials Project"}], "energy_above_that_mixture_meV_per_atom": 3}, "notes_on_the_results": {"notes": ["Its formula gives only the ratio of its atoms. Judged by their distances, some form P2, P4 and P6 groups.", "Through its 6 P, Re1 shares edges with 3 Re, and corners with 7 Re (Re–P–Re 121 to 146°). Through its 6 P, Re2 shares edges with 2 Re, and corners with 7 Re (Re–P–Re 117 to 146°).", "The relaxed crystal is itself among the listed phases, one from the Materials Project, and the Materials Project or the COD lists a sample in its space group.", "No lower state came from starting with parallel or opposed spins.", "Its Fermi level lies about 0.3 eV below a gap of about 0.7 eV, with 4 holes between them for every 38 atoms."]}, "run_times": {"relaxation_and_ground_state": ["The learned potential PET-MAD, first guess at the structure, which DFT may not use (38 atoms): 11 s on 4 vCPUs (AMD EPYC).", "Our DFT code, r²SCAN single point, 12 runs: from 10 s (38 atoms, 80 k-points, light settings) to 1.9 min (76 atoms, 54 k-points, spin-polarised, light settings) on 16 vCPUs (AMD EPYC), summing to 8.6 min.", "Our DFT code, r²SCAN relaxation (38 atoms, 80 k-points, 6 steps): 24 s on 16 vCPUs (AMD EPYC).", "Our DFT code, r²SCAN single point with band energies (38 atoms, 80 k-points, bands at 89 k-points): 39 s on 16 vCPUs (AMD EPYC).", "Our DFT code, r²SCAN single point with density of states (38 atoms, 32 k-points, 256-point k-mesh for the density of states): 25 s on 16 vCPUs (AMD EPYC).", "Our DFT code, r²SCAN+SOC single point with density of states (38 atoms, 32 k-points, 256-point k-mesh for the density of states): 70 s on 16 vCPUs (AMD EPYC).", "Together these used 3.0 vCPU-hours."]}}